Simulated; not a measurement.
{"formula": "Sr5Nb4O15", "space_group": "P-3c1", "property": "relaxed structure and ground state", "method": {"name": "r²SCAN+rVV10", "program": "dft", "in_general": "The crystal is relaxed with density functional theory in a plane-wave PAW code, using r²SCAN+rVV10, with spin. That is r²SCAN, a meta-GGA functional, with the nonlocal rVV10 term for dispersion forces. DFT starts from a learned potential's guess (PET-MAD or PET-OMat) where that lies near the starting structure, and from the starting structure too where the guess goes far. A few collinear magnetic orders are tried wherever a moment survives, and the relaxation keeps the starting symmetry unless such an order lowers it. All this is at 0 K, for perfectly ordered crystals, without zero-point energy, spin–orbit coupling or a Hubbard U."}, "values": {"volume_Å3_per_atom": 13.17, "density_g_per_cm3": 5.51, "formation_energy_eV_per_atom": -3.276, "cohesive_energy_eV_per_atom": 6.59, "band_gap_eV": 3.42, "least_direct_gap_eV": 3.45, "magnetic_order": "none"}, "structure": {"cell": {"a": 5.656, "c": 22.822}, "sites": [["Sr", "2a", 0, 0, 0.25], ["Sr", "4d", "1/3", "2/3", 0.0304], ["Sr", "4d", "1/3", "2/3", 0.3585], ["Nb", "4c", 0, 0, 0.09], ["Nb", "4d", "1/3", "2/3", 0.197], ["O", "6f", 0.4568, 0, 0.25], ["O", "12g", 0.1044, 0.3337, 0.4449], ["O", "12g", 0.1197, 0.3316, 0.6536]], "relaxed_in": "r²SCAN+rVV10", "starting_structure": "a measured one from the Crystallography Open Database", "before_relaxation": {"space_group": "P-3c1", "cell": {"a": 5.666, "c": 22.968}, "sites": [["Sr", "2a", 0, 0, 0.25], ["Sr", "4d", "1/3", "2/3", 0.0311], ["Sr", "4d", "1/3", "2/3", 0.3578], ["Nb", "4c", 0, 0, 0.0908], ["Nb", "4d", "1/3", "2/3", 0.1972], ["O", "6f", 0.4639, 0, 0.25], ["O", "12g", 0.1096, 0.3327, 0.4443], ["O", "12g", 0.1252, 0.3339, 0.6535]]}}, "measured": ["Measured at an unlisted temperature: a = 5.666 Å and c = 22.968 Å (Teneze et al., Zeitschrift für Kristallographie - New Crystal Structures 215, 11, 2000; COD 8101224). The relaxed volume is 1.0% smaller. In the measured cell, the relaxed fractional coordinates put every atom within 0.04 Å of its measured place."], "notes_on_the_results": {"notes": ["Relaxed Sr₅Nb₄O₁₅: space group P-3c1, 48 atoms in the primitive cell, 13.17 Å³ per atom, 5.51 g/cm³", "Neighbours: Sr1 has 12 O (3 at 2.58, 6 at 2.75 and 3 at 3.07 Å) [SrO₁₂ cuboctahedron]. Sr2 has 12 O (6 at 2.54 to 2.57 and 6 at 3.23 to 3.27 Å) [distorted SrO₁₂ anticuboctahedron]. Sr3 has 12 O (6 at 2.58, 3 at 2.98 and 3 at 3.10 Å) [distorted SrO₁₂ cuboctahedron]. Nb1 has 6 O (3 at 1.85 and 3 at 2.19 Å) [NbO₆ octahedron, uneven bonds, angles 81 to 103°]. Nb2 has 6 O (3 at 1.94 and 3 at 2.05 Å) [NbO₆ octahedron, angles 87 to 96°]. O1 has 2 Nb at 2.05 Å (166° apart) and 4 Sr (1 at 2.58, 2 at 2.98 and 1 at 3.07 Å). O2 has 1 Nb at 1.85 Å and 3 Sr (1 at 2.54, 1 at 2.57 and 1 at 2.58 Å). O3 has 2 Nb at 1.94 and 2.19 Å (162° apart) and 4 Sr (2 at 2.58 to 2.75 and 2 at 3.10 to 3.27 Å). The shortest Sr–Nb distance is 3.47 Å and Sr–Sr 3.55 Å.", "Formation energy: −3.276 eV per atom, from fcc Sr (space group Fm-3m, ferromagnetic in r²SCAN+rVV10, unlike the real metal; the moments lower it by about 8 meV per atom), bcc Nb (space group Im-3m) and O₂ molecules.", "Magnetism: no moments survive from a start with parallel spins.", "Band gap (r²SCAN+rVV10): 3.42 eV, indirect, from M to Γ. The least direct gap is 3.45 eV, at Γ."]}, "run_times": {"this_calculation": ["The learned potential PET-MAD, first guess at the structure, which DFT may not use (48 atoms): 15 s on 4 vCPUs (AMD EPYC).", "r²SCAN+rVV10 single point, 2 runs (48 atoms): 14 s (98 k-points) and 19 s (16 k-points, spin-polarised) on 16 vCPUs.", "r²SCAN+rVV10 relaxation (48 atoms, 16 k-points, 8 steps): 9 s on 16 vCPUs (AMD EPYC).", "r²SCAN+rVV10 single point with band energies, 3 runs (48 atoms, 16 k-points): from 12 s (bands at 6 k-points) to 25 s (bands at 34 k-points) on 16 vCPUs, summing to 50 s.", "Together these used 26 vCPU-minutes."]}}